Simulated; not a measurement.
{"formula": "ScCu3", "space_group": "R-3m", "property": "orbital make-up of the electronic states", "method": {"name": "r²SCAN, with Löwdin's projections of the states", "program": "our DFT code", "known_error": "In our tests on 61 crystals, our DFT code and VASP agreed within 0.05 eV on a centre and 1 point on a share nine times in ten, but another choice of orbitals often changes a share by 10 to 60% of itself, and typically moves a centre by 0.1 eV, or by 0.3 for an early metal's d and 0.7 for a metal's p."}, "notes": ["Our DFT code projects the states on free atoms' orbitals, made orthogonal by Löwdin's method, and our own script averages over energy, so counts and shares are approximate.", "A shell's centre is the mean energy of the middle 80% of its filled states, over all its element's atoms, and its marks are the means around their 10% and 90% points. Its count includes its share of the bonds, so a formally empty shell has one too.", "Energies are from the Fermi level, and states are counted down to −12 eV, or −17 for Sc 3d. A shell may have gaps between its marks, so its centre is a mean and needn't be a level. Weight in a distant band can pull a mark far out, and the centre too.", "Densities of states are of both spins, and are converged to about 5%, except beside narrow peaks and in dips. Those at the Fermi level are averaged over about 0.1 eV, so beside a steep edge they take in its tail.", "The rest of the states lies in shells that aren't named, such as most elements' outer s, or in no orbital, as between the atoms. Most metals' empty p shells aren't projected on, so their neighbours' counts and shares take in part of that weight.", "The d shell of Sc is wide enough to take in part of the neighbours' states, so its weight in the filled states and at the Fermi level can be too high."], "structure": {"cell": {"a": 4.915, "c": 24.341}, "sites": [["Sc", "3a", 0, 0, 0], ["Sc", "6c", 0, 0, 0.1413], ["Cu", "3b", 0, 0, 0.5], ["Cu", "6c", 0, 0, 0.3329], ["Cu", "18h", 0.1657, 0.8343, 0.2498]], "relaxed_in": "r²SCAN", "starting_structure": "a calculated one from the Open Quantum Materials Database"}, "values": {"filled_shells": {"Sc 3d": {"electrons_per_atom": 1.9, "centre_eV": -2.15, "lower_mark_eV": -5.0, "upper_mark_eV": -0.2}, "Cu 3d": {"electrons_per_atom": 9.7, "centre_eV": -3.32, "lower_mark_eV": -4.5, "upper_mark_eV": -2.2}}, "states_at_the_fermi_level_per_eV_per_atom": 0.67, "mean_states_per_eV_per_atom_in_ranges_from_the_fermi_level": {"−1.5 to 0 eV": 0.46, "−0.3 to 0 eV": 0.64, "0 to 0.3 eV": 0.69, "0 to 1.5 eV": 0.74}, "shares_at_the_fermi_level_percent": {"Sc 3d": 46, "Cu 3d": 17, "the rest": 38}, "states_at_the_fermi_level_per_eV_per_atom_of_its_element": {"Sc 3d": 1.22, "Cu 3d": 0.15}}, "ground_state": {"method": "r²SCAN", "program": "our DFT code", "energy_above_hull_meV_per_atom": 32, "magnetic_order": "none"}, "notes_on_the_results": {"notes": ["Within 1.5 eV of the Fermi level the density of states, per eV and atom and averaged over about 0.1 eV, is highest (1.07) at +0.80 eV. It stays above half of that from −0.33 to +1.28 eV. Within 1.5 eV of the Fermi level it is lowest (0.31) at −1.25 eV."]}, "run_times": {"this_property": ["Our DFT code, r²SCAN single point with density of states (12 atoms, 9×9×9 k-mesh, 16×16×16 k-mesh for the density of states): 96 s on 16 vCPUs (Intel Xeon)."]}}